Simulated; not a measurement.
{"formula": "Li2PbPaCl8", "space_group": "P-1", "property": "magnetic ordering temperature, exchange couplings and magnons", "method": {"name": "r²SCAN+rVV10 fit to collinear orders' energies, with a classical Monte Carlo", "program": "The DFT code and UppASD 6.0.2", "known_error": "Our tests had too few crystals with such spins to give its error."}, "notes": ["These values belong to the calculated collinear order, which may well not be the real one, and another order would have others.", "The couplings are from the energies of collinear orders, with the relaxed crystal held. 14 runs were made, in cells of up to 24 atoms. The k-meshes have 16 to 20 points.", "The Curie–Weiss temperature is much rougher than an ordering temperature, and can have the wrong sign where couplings compete.", "With the same couplings, quantum spins S would have mean-field and Curie–Weiss temperatures (S + 1)/S times as large as these classical ones.", "The remaining notes are on the crystal's structure and ground state.", "Few compounds of Pa have been made, so a missing competing phase is likelier than usual.", "A partly filled 5f shell has several states in r²SCAN, and a calculation can end in one that is up to 0.1 eV per atom above the lowest, with another gap and another ranking of the magnetic orders.", "r²SCAN puts the filled 5f levels of protactinium too high and the empty ones too low, so the real gap may be much wider than r²SCAN's, as it was by 1.5 to 2 eV in our tests of three dioxides.", "With spin–orbit coupling a gap in r²SCAN+rVV10 is usually too narrow, so it needn't be nearer the real one than the gap without.", "r²SCAN+rVV10 can choose the wrong magnetic order, or give one to a crystal that really has none."], "caution": "Some of these results are doubtful; see the notes after them.", "values": {"curie_temperature_K": null}, "structure": {"cell": {"a": 6.319, "b": 6.547, "c": 8.536, "alpha": 71.74, "beta": 90.28, "gamma": 79.43}, "sites": [["Li", "2i", 0.4593, 0.3606, 0.1743], ["Pb", "1a", 0, 0, 0], ["Pa", "1b", 0, 0, 0.5], ["Cl", "2i", 0.1171, 0.2366, 0.6734], ["Cl", "2i", 0.1021, 0.2629, 0.2067], ["Cl", "2i", 0.385, 0.7508, 0.5529], ["Cl", "2i", 0.4185, 0.7375, 0.0545]], "relaxed_in": "r²SCAN+rVV10", "starting_structure": "a calculated one from the Alexandria database"}, "ground_state": {"method": "r²SCAN+rVV10", "program": "dft", "energy_above_hull_meV_per_atom": 60, "magnetic_order": "ferromagnetic", "kind_of_order_is_decided_in_this_method": false}, "notes_on_the_results": {"notes": ["Because of the f moments of Pa, none of the figures below is given as a value.", "They are fitted to E = −Σ J e·e over pairs of unit vectors, so a positive J favours parallel spins. There are 5 couplings, out to 9.0 Å, which take in those of longer bonds. The fit misses the energies by 0.00 meV per spin, where those energies span 0.16 meV per spin. The spins are Pa 1.0 μB, by the orders' net moments. Spin–orbit coupling is left out, and the functional describes the f moments of Pa badly, so what follows may be far from the truth.", "The chief couplings in meV, each with the first atom's number of such neighbours: Pa–Pa +0.05 (2 at 6.32 Å), +0.02 (2 at 6.55 Å), 0.00 (2 at 8.22 Å), 0.00 (2 at 8.54 Å), 0.00 (2 at 8.98 Å).", "All of one atom's couplings add up to: Pa +0.13 meV.", "Cooled in UppASD, the model ends in another collinear order, 0.01 meV per spin below this order. That gain is 13.5% of the cooled state's energy. In that state the Pa–Pa pairs at 8.54 Å that are parallel in this order have a mean cosine of −1.00, and the Pa–Pa pairs at 8.98 Å that are parallel in this order have a mean cosine of −1.00.", "In a classical Monte Carlo (UppASD) the cooled state orders at 0.34 K, against 0.60 K in mean field. That state isn't the collinear order that was calculated. The Curie–Weiss temperature is +0.52 K for these classical spins.", "The remaining notes are on the crystal's structure and ground state.", "The ground state's moments on protactinium are the spins alone, without the orbital moments that spin–orbit coupling brings. The real moments on protactinium, and their order, may be quite different, or they may vanish.", "The magnetic order is undecided, since the lowest states are too close to rank with confidence."]}, "run_times": {"this_property": ["r²SCAN+rVV10 single point, 14 runs (24 atoms, spin-polarised): from 9 s to 20 s (both of those: 18 k-points) on 16 vCPUs, summing to 3.4 min.", "UppASD, classical Heisenberg Monte Carlo temperature scan with the model's ground state (1 spin and 5 couplings per cell, supercells of some thousands of spins): 32 s on 16 vCPUs (AMD EPYC).", "Together these used 63 vCPU-minutes."]}}